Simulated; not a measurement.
{"formula": "SrCaB5O9Cl·H2O", "space_group": "P1", "property": "Pockels effect", "method": {"name": "r²SCAN perturbation theory for χ⁽²⁾, the Raman tensors, the Born charges and the vibrations at Γ, in a clamped cell at 0 K and at low optical frequency", "program": "The DFT code, with our own scripts for combining those by Veithen, Gonze and Ghosez's formula", "known_error": "In our tests on ten bulk crystals with gaps over 1.5 eV in r²SCAN, a main entry was typically 16% from the measured one and 0.6 to 1.3 times it, but three or four times off against films of AlN and GaN, and other entries were rougher."}, "notes": ["r is in Voigt's notation, with x along a and y in the plane of a and b. Symmetry gives the entries that aren't listed, and all change sign in the inverted crystal.", "Each largest value is over all polarisations of the light and directions of the field. The field's sense, which isn't given, is the one that makes r positive, and its parts' signs follow that.", "A field E changes the refractive index n by −n³rE/2.", "The groups that contain hydrogen are held in one orientation here. In a real crystal such groups often turn or are disordered, which can average their share of the effect away.", "The electrons' and the ions' parts are given for the six largest entries only.", "The remaining notes are on the crystal's structure and ground state.", "The gap in r²SCAN is typically 20 to 30% too narrow, by our tests."], "caution": "The crystal's structure or ground state is in some doubt; see the notes after the results.", "values": {"largest_r_pm_per_V": 5.35, "largest_n3r_pm_per_V": 24.8, "largest_n3r_over_the_permittivity_along_the_field_pm_per_V": 1.8, "of_the_largest_r": {"light_polarised": "at θ = 55° from z and φ = 135° from x", "field": "at θ = 81° from z and φ = 116° from x", "electrons_part_pm_per_V": 0.5, "ions_part_pm_per_V": 4.85, "clamped_permittivity_along_the_field": 16.4, "vibrations_that_give_most": [{"frequency_cm-1": 47, "part_pm_per_V": 4.08, "kinetic_energy": "62% on Sr, 16% on Cl and 15% on O"}]}, "of_the_largest_n3r_over_the_permittivity": {"light_polarised": "at θ = 54° from z and φ = 137° from x", "field": "at θ = 64° from z and φ = 154° from x", "refractive_index": 1.667, "r_pm_per_V": 4.09, "electrons_part_pm_per_V": 0.4, "ions_part_pm_per_V": 3.7, "clamped_permittivity_along_the_field": 10.5, "vibrations_that_give_most": [{"frequency_cm-1": 47, "part_pm_per_V": 2.58, "kinetic_energy": "62% on Sr, 16% on Cl and 15% on O"}, {"frequency_cm-1": 69, "part_pm_per_V": 0.7, "kinetic_energy": "46% on Cl and 40% on O"}]}, "r_pm_per_V": {"r42": 2.82, "r12": 2.43, "r62": -2.19, "r51": 1.41, "r32": 1.34, "r13": 1.23, "r41": -0.99, "r31": -0.95, "r23": 0.84, "r21": -0.62, "r33": -0.35, "r53": -0.32, "r52": -0.26, "r61": 0.23, "r63": -0.16, "r43": -0.09, "r11": -0.06, "r22": -0.04}, "electrons_parts_pm_per_V": {"r42": 0.21, "r12": -0.17, "r62": -0.25, "r51": 0.37, "r32": -0.08, "r13": 0.36}, "ions_parts_pm_per_V": {"r42": 2.61, "r12": 2.6, "r62": -1.94, "r51": 1.04, "r32": 1.42, "r13": 0.87}, "refractive_indices_for_light_polarised": {"at θ = 46° from z and φ = −115° from x": 1.651, "at θ = 45° from z and φ = 77° from x": 1.654, "at θ = 84° from z and φ = −19° from x": 1.682}}, "structure": {"cell": {"a": 6.384, "b": 6.464, "c": 6.621, "alpha": 75.85, "beta": 60.99, "gamma": 60.75}, "sites": [["Sr", "1a", 0.0281, -0.0275, -0.0132], ["Ca", "1a", 0.8871, 0.4576, 0.4484], ["H", "1a", -0.1093, 0.5753, 0.9981], ["H", "1a", 0.1861, 0.4042, 0.9389], ["B", "1a", 0.3522, 0.9789, 0.3301], ["B", "1a", 0.3779, 0.5693, 0.439], ["B", "1a", 0.4911, 0.1296, 0.5397], ["B", "1a", 0.5918, 0.0258, 0.8785], ["B", "1a", 0.9554, 0.8992, 0.4814], ["O", "1a", 0.0365, 0.5427, 0.0333], ["O", "1a", 0.1063, 0.0323, 0.3193], ["O", "1a", 0.1312, 0.6404, 0.4551], ["O", "1a", 0.2855, 0.1394, 0.497], ["O", "1a", 0.3972, 0.109, 0.8036], ["O", "1a", 0.4733, 0.7298, 0.4053], ["O", "1a", 0.5402, 0.3427, 0.4697], ["O", "1a", 0.5494, 0.0113, 0.1018], ["O", "1a", 0.7475, 0.9305, 0.4293], ["O", "1a", 0.8524, 0.9661, 0.7203], ["Cl", "1a", 0.6253, 0.5113, 0.9138]], "relaxed_in": "r²SCAN", "starting_structure": "a calculated one from the Materials Project"}, "ground_state": {"method": "r²SCAN", "program": "dft", "energy_above_hull_meV_per_atom": 0, "magnetic_order": "none"}, "notes_on_the_results": {"notes": ["The electrons' response keeps r²SCAN's own gap, which is about 6.1 eV on its k-mesh, though a mesh can miss the band edges. The cell is clamped, as above its acoustic resonances, so the part that a piezoelectric strain adds is left out.", "An assumed error of 0.06 eV/Å² in the force constants could change the largest r by about 1.04 pm/V.", "The product n³r is largest for about the same light and field as r.", "An assumed error of 0.06 eV/Å² in the force constants could change the r in the largest n³r over the permittivity by about 0.74 pm/V.", "The remaining notes are on the crystal's structure and ground state.", "The crystal's relaxation moved far from the starting structure."]}, "run_times": {"this_property": ["r²SCAN DFPT Raman tensors and χ⁽²⁾ with their ground state (20 atoms, 3×3×3 k-mesh, further k-points of its own for the field's response): 73 s on 16 vCPUs (AMD EPYC).", "r²SCAN DFPT Γ-point phonons, permittivity and Born charges with their ground state (20 atoms, 4×4×4 k-mesh, further k-points of its own for the field's response): 59 s on 16 vCPUs (AMD EPYC).", "Together these used 35 vCPU-minutes."]}}